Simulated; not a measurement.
{"formula": "CuCoGaF6", "space_group": "P-31c", "property": "altermagnetism and spin splitting", "method": {"name": "r²SCAN+U (U = 2.3 eV on Co)", "program": "dft", "known_error": "Its classing of a given order agreed with a second analysis for all 137 antiferromagnets in our tests, so it is as sure as the calculated order and structure."}, "notes": ["These values belong to the calculated collinear order, which may well not be the real one, and another order would have others.", "The remaining notes are on the crystal's structure and ground state.", "In our tests on five chlorides and bromides, the gap in r²SCAN with a U was up to 1.5 eV too narrow. We have tested no fluoride, whose gap may be several eV too narrow.", "r²SCAN+U can choose the wrong magnetic order, or give one to a crystal that really has none."], "caution": "The crystal's structure or ground state is in some doubt; see the notes after the results.", "structure": {"cell": {"a": 5.223, "c": 9.13}, "sites": [["Cu", "2b", 0, 0, 0], ["Co", "2c", "1/3", "2/3", 0.25], ["Ga", "2d", "2/3", "1/3", 0.25], ["F", "12i", 0.0212, 0.3667, 0.637]], "relaxed_in": "r²SCAN+U (U = 2.3 eV on Co)", "starting_structure": "a calculated one from the Alexandria database"}, "values": {"is_altermagnet": false, "largest_spin_moment_within_a_sphere_μB": 2.64}, "ground_state": {"method": "r²SCAN+U", "program": "dft", "energy_above_hull_meV_per_atom": 122, "magnetic_order": "antiferromagnetic", "kind_of_order_is_decided_in_this_method": false}, "notes_on_the_results": {"notes": ["In the calculated order, spins are parallel out to 5.22 Å, and opposed in all of the Co–Co pairs at 5.47 Å and in all at 7.56 Å. The real crystal's pattern can be another.", "It isn't an altermagnet, since an inversion takes one spin's atoms to the other's, which makes the two spins' bands the same at every k-point. None of the orders that were searched is one.", "The remaining notes are on the crystal's structure and ground state.", "The magnetic order is undecided, since the lowest states are too close to rank with confidence."]}}